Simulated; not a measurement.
{"formula": "C18H22CoN4O16", "space_group": "P-1", "property": "orbital make-up of the electronic states", "method": {"name": "r²SCAN+rVV10, with Löwdin's projections of the states", "program": "our DFT code", "known_error": "In our tests on 61 crystals, our DFT code and VASP agreed within 0.05 eV on a centre and 1 point on a share nine times in ten, but another choice of orbitals often changes a share by 10 to 60% of itself, and typically moves a centre by 0.1 eV, or by 0.3 for an early metal's d and 0.7 for a metal's p."}, "notes": ["Our DFT code projects the states on free atoms' orbitals, made orthogonal by Löwdin's method, and our own script averages over energy, so counts and shares are approximate.", "A shell's centre is the mean energy of the middle 80% of its filled states, over all its element's atoms, and its marks are the means around their 10% and 90% points. Its count includes its share of the bonds, so a formally empty shell has one too.", "Energies are from the valence-band top, and states are counted down to −12 eV. A shell may have gaps between its marks, so its centre is a mean and needn't be a level. Weight in a distant band can pull a mark far out, and the centre too.", "The shares of the highest filled and the lowest empty state are means over any states that are degenerate with them. Those within 0.3 eV can differ, since a flatter band nearby can outweigh that state.", "The rest of the states lies in shells that aren't named, such as most elements' outer s, or in no orbital, as between the atoms. Most metals' empty p shells aren't projected on, so their neighbours' counts and shares take in part of that weight.", "The remaining notes are on the crystal's structure and ground state.", "Without a U, the gap in r²SCAN+rVV10 of a compound with moments on an open d shell can be several times too narrow.", "r²SCAN+rVV10 can choose the wrong magnetic order, or give one to a crystal that really has none."], "caution": "Some of these results are doubtful; see the notes after them.", "values": {"filled_shells": {"N 2p": {"electrons_per_atom": 1.8, "centre_eV": -9.57, "lower_mark_eV": -10.2, "upper_mark_eV": -8.4}, "H 1s": {"electrons_per_atom": 0.5, "centre_eV": -6.47, "lower_mark_eV": -9.3, "upper_mark_eV": -3.3}, "Co 3d": {"electrons_per_atom": 7.2, "centre_eV": -1.77, "lower_mark_eV": -5.1, "upper_mark_eV": -0.1}, "C 2p": {"electrons_per_atom": 2.5, "centre_eV": -6.41, "lower_mark_eV": -9.6, "upper_mark_eV": -3.1}, "O 2p": {"electrons_per_atom": 4.5, "centre_eV": -5.12, "lower_mark_eV": -9.5, "upper_mark_eV": -2.6}}, "shares_within_0.3_eV_of_the_valence_band_top_percent": {"Co 3d": 92, "O 2p": 5, "C 2p": 1, "the rest": 1}, "shares_within_0.3_eV_of_the_conduction_band_bottom_percent": {"O 2p": 41, "C 2p": 33, "N 2p": 24, "the rest": 3}, "shares_of_the_highest_filled_state_percent": {"Co 3d": 91, "O 2p": 7, "C 2p": 1, "H 1s": 1, "the rest": 1}, "shares_of_the_lowest_empty_state_percent": {"O 2p": 41, "C 2p": 32, "N 2p": 24, "the rest": 3}, "other_spins_edge_below_the_valence_band_top_eV": 0.73, "other_spins_edge_above_the_conduction_band_bottom_eV": 0.0, "top_and_bottom_have_opposite_spins": false}, "structure": {"cell": {"a": 6.278, "b": 8.604, "c": 11.724, "alpha": 89.42, "beta": 98.95, "gamma": 107.29}, "sites": [["N", "2i", 0.1173, 0.4423, 0.703], ["N", "2i", 0.4408, 0.7755, 0.5304], ["H", "2i", 0.1327, 0.9767, 0.6923], ["H", "2i", 0.1222, 0.111, 0.2504], ["H", "2i", 0.0468, 0.3597, 0.0634], ["H", "2i", 0.0674, 0.7737, 0.7388], ["H", "2i", 0.2507, 0.8803, 0.9074], ["H", "2i", 0.2471, 0.3691, 0.5062], ["H", "2i", 0.3138, 0.4648, 0.0271], ["H", "2i", 0.2719, 0.8618, 0.3262], ["H", "2i", 0.291, 0.396, 0.1705], ["H", "2i", 0.3414, 0.3297, 0.8741], ["H", "2i", 0.3995, 0.2231, 0.0301], ["Co", "1a", 0, 0, 0], ["C", "2i", 0.055, 0.8948, 0.7561], ["C", "2i", 0.2252, 0.3676, 0.0788], ["C", "2i", 0.2825, 0.3554, 0.6922], ["C", "2i", 0.331, 0.3295, 0.5837], ["C", "2i", 0.3243, 0.8188, 0.1052], ["C", "2i", 0.3885, 0.3074, 0.7927], ["C", "2i", 0.3972, 0.8004, 0.3203], ["C", "2i", 0.4481, 0.7701, 0.2132], ["C", "2i", 0.4936, 0.2509, 0.581], ["O", "2i", 0.0094, 0.4729, 0.614], ["O", "2i", 0.0971, 0.4793, 0.8004], ["O", "2i", 0.1694, 0.9549, 0.8698], ["O", "2i", 0.1823, 0.8902, 0.119], ["O", "2i", 0.246, 0.2145, 0.0459], ["O", "2i", 0.3094, 0.8554, 0.532], ["O", "2i", 0.367, 0.7829, 0.0085], ["O", "2i", 0.4798, 0.285, 0.3845]], "relaxed_in": "r²SCAN+rVV10", "starting_structure": "a measured one from the Crystallography Open Database"}, "ground_state": {"method": "r²SCAN+rVV10", "program": "our DFT code", "energy_above_hull_meV_per_atom": 428, "magnetic_order": "ferromagnetic", "kind_of_order_is_decided_in_this_method": false}, "notes_on_the_results": {"notes": ["What a shell has below the lowest energy that is counted, as in the 2s bands of N, O and F, is left out, so its count can be short. That limit may run through a band here, so the marks and centres of N 2p may depend on it.", "The remaining notes are on the crystal's structure and ground state.", "Its volume ends 9% smaller than in the measured structure from which it began. The calculation leaves out thermal and zero-point expansion.", "The magnetic order is undecided, since the lowest states are too close to rank with confidence."]}, "run_times": {"this_property": ["Our DFT code, r²SCAN+rVV10 single point with density of states (61 atoms, 60 k-points, 350-point k-mesh for the density of states, spin-polarised): 8.1 min on 16 vCPUs (Intel Xeon)."]}}